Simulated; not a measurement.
{"series": "Ions by the loss of Me from TiMeX, in the gas", "what_changes": "the ligand X", "about": "These values are gathered from the members' own records, and the series may have further members that aren't given here. A pair of members is compared in the methods that have both. The methods disagree on it if two put it in opposite orders, each by more than any stated margin, and it's otherwise too close to tell if one is within that margin. Signs are counted likewise. A percentage is null where the mean size is within the margin. Agreement between methods doesn't show that they're right.", "quantities": [{"quantity": "the threshold at 0 K of dissociative attachment, with the electron on what is lost, in eV", "methods_and_checks": ["A threshold is the least energy that an electron has to bring for the parts at rest, with no barrier or resonance calculated, and a negative one means that the step gives out energy. Single points in PySCF, in a triple-zeta basis with diffuse functions (quadruple zeta for CCSD(T)), on ωB97X-D3(BJ) structures, with a shared spin–orbit shift and, unless the value is vertical, zero-point energy. A member may never have been made. Each ion has the lowest form that any start reached. Other isomers weren't searched for, and may lie lower. Thresholds of attachment aren't checked against measurements."], "members": [{"member": "e⁻ + TiCpMe → TiCp + CH3⁻ (X = Cp)", "note": "The doublet of TiCp lies too close to its quartet to be sure of its spin.", "ωB97M-V": 3.0, "PBE0-D3(BJ)": 2.98, "r²SCAN-D4": 2.94, "B2GP-PLYP-D3(BJ)": 3.0, "CCSD(T)": 3.0}, {"member": "e⁻ + TiMe2 → TiMe + CH3⁻ (X = Me)", "ωB97M-V": 2.66, "PBE0-D3(BJ)": 2.67, "r²SCAN-D4": 2.67, "B2GP-PLYP-D3(BJ)": 2.71, "CCSD(T)": 2.75}, {"member": "e⁻ + TiMeF → TiF + CH3⁻ (X = F)", "ωB97M-V": 2.7, "PBE0-D3(BJ)": 2.73, "r²SCAN-D4": 2.74, "B2GP-PLYP-D3(BJ)": 2.76, "CCSD(T)": 2.8}, {"member": "e⁻ + TiMeCl → TiCl + CH3⁻ (X = Cl)", "ωB97M-V": 2.7, "PBE0-D3(BJ)": 2.72, "r²SCAN-D4": 2.69, "B2GP-PLYP-D3(BJ)": 2.75, "CCSD(T)": 2.79}], "agreement": {"margin": 0.05, "all methods": {"on_each_member's_sign": {"agree": 4, "disagree": 0}, "on_each_pair's_order": {"agree": 3, "disagree": 0, "too_close_to_tell": 3}}, "PBE0-D3(BJ) against ωB97M-V": {"on_each_member's_sign": {"agree": 4, "disagree": 0}, "on_each_pair's_order": {"agree": 3, "disagree": 0, "too_close_to_tell": 3}, "mean_difference": 0.01, "mean_absolute_difference_as_percent_of_the_mean_size": 0.7, "mean_absolute_difference_in_changes_between_members_as_percent_of_their_mean_size": 15.7}, "r²SCAN-D4 against ωB97M-V": {"on_each_member's_sign": {"agree": 4, "disagree": 0}, "on_each_pair's_order": {"agree": 3, "disagree": 0, "too_close_to_tell": 3}, "mean_difference": -0.005, "mean_absolute_difference_as_percent_of_the_mean_size": 1.1, "mean_absolute_difference_in_changes_between_members_as_percent_of_their_mean_size": 31.4}, "B2GP-PLYP-D3(BJ) against ωB97M-V": {"on_each_member's_sign": {"agree": 4, "disagree": 0}, "on_each_pair's_order": {"agree": 3, "disagree": 0, "too_close_to_tell": 3}, "mean_difference": 0.04, "mean_absolute_difference_as_percent_of_the_mean_size": 1.4, "mean_absolute_difference_in_changes_between_members_as_percent_of_their_mean_size": 17.6}, "CCSD(T) against ωB97M-V": {"on_each_member's_sign": {"agree": 4, "disagree": 0}, "on_each_pair's_order": {"agree": 3, "disagree": 0, "too_close_to_tell": 3}, "mean_difference": 0.07, "mean_absolute_difference_as_percent_of_the_mean_size": 2.5, "mean_absolute_difference_in_changes_between_members_as_percent_of_their_mean_size": 29.4}}}, {"quantity": "the threshold at 0 K of dissociative ionisation, in eV", "methods_and_checks": ["A threshold is the least energy that an electron has to bring for the parts at rest, with no barrier or resonance calculated, and a negative one means that the step gives out energy. Single points in PySCF, in a triple-zeta basis with diffuse functions (quadruple zeta for CCSD(T)), on ωB97X-D3(BJ) structures, with a shared spin–orbit shift and, unless the value is vertical, zero-point energy. A member may never have been made. Each ion has the lowest form that any start reached. Other isomers weren't searched for, and may lie lower. The check that follows covers only the members that are marked as within it. On 16 measured thresholds of dissociative ionisation (of halomethanes, three hydrides and three carbonyls), ωB97M-V is off by a mean of 0.25 eV (2.1%), which passes the limit of 3% that was set beforehand, as do its trends."], "members": [{"member": "e⁻ + TiCpMe → TiCp⁺ + CH3 + 2 e⁻ (X = Cp)", "ωB97M-V": 8.46, "PBE0-D3(BJ)": 8.41, "r²SCAN-D4": 8.34, "B2GP-PLYP-D3(BJ)": 8.47, "CCSD(T)": 8.63}, {"member": "e⁻ + TiMe2 → TiMe⁺ + CH3 + 2 e⁻ (X = Me)", "ωB97M-V": 8.98, "PBE0-D3(BJ)": 9.05, "r²SCAN-D4": 9.13, "B2GP-PLYP-D3(BJ)": 8.97, "CCSD(T)": 9.19}, {"member": "e⁻ + TiMeF → TiF⁺ + CH3 + 2 e⁻ (X = F)", "ωB97M-V": 9.58, "PBE0-D3(BJ)": 9.66, "r²SCAN-D4": 9.74, "B2GP-PLYP-D3(BJ)": 9.6, "CCSD(T)": 9.77}, {"member": "e⁻ + TiMeCl → TiCl⁺ + CH3 + 2 e⁻ (X = Cl)", "ωB97M-V": 9.67, "PBE0-D3(BJ)": 9.71, "r²SCAN-D4": 9.74, "B2GP-PLYP-D3(BJ)": 9.66, "CCSD(T)": 9.84}], "agreement": {"margin": 0.05, "all methods": {"on_each_member's_sign": {"agree": 4, "disagree": 0}, "on_each_pair's_order": {"agree": 5, "disagree": 0, "too_close_to_tell": 1}}, "PBE0-D3(BJ) against ωB97M-V": {"on_each_member's_sign": {"agree": 4, "disagree": 0}, "on_each_pair's_order": {"agree": 5, "disagree": 0, "too_close_to_tell": 1}, "mean_difference": 0.035, "mean_absolute_difference_as_percent_of_the_mean_size": 0.7, "mean_absolute_difference_in_changes_between_members_as_percent_of_their_mean_size": 9.9}, "r²SCAN-D4 against ωB97M-V": {"on_each_member's_sign": {"agree": 4, "disagree": 0}, "on_each_pair's_order": {"agree": 5, "disagree": 0, "too_close_to_tell": 1}, "mean_difference": 0.065, "mean_absolute_difference_as_percent_of_the_mean_size": 1.4, "mean_absolute_difference_in_changes_between_members_as_percent_of_their_mean_size": 21.7}, "B2GP-PLYP-D3(BJ) against ωB97M-V": {"on_each_member's_sign": {"agree": 4, "disagree": 0}, "on_each_pair's_order": {"agree": 6, "disagree": 0}, "mean_difference": 0.0025, "mean_absolute_difference_as_percent_of_the_mean_size": 0.1, "mean_absolute_difference_in_changes_between_members_as_percent_of_their_mean_size": 2.6}, "CCSD(T) against ωB97M-V": {"on_each_member's_sign": {"agree": 4, "disagree": 0}, "on_each_pair's_order": {"agree": 6, "disagree": 0}, "mean_difference": 0.185, "mean_absolute_difference_as_percent_of_the_mean_size": 2.0, "mean_absolute_difference_in_changes_between_members_as_percent_of_their_mean_size": 3.3}}}, {"quantity": "the threshold at 0 K of dissociative attachment, with the electron on what remains, in eV", "methods_and_checks": ["A threshold is the least energy that an electron has to bring for the parts at rest, with no barrier or resonance calculated, and a negative one means that the step gives out energy. Single points in PySCF, in a triple-zeta basis with diffuse functions (quadruple zeta for CCSD(T)), on ωB97X-D3(BJ) structures, with a shared spin–orbit shift and, unless the value is vertical, zero-point energy. A member may never have been made. Each ion has the lowest form that any start reached. Other isomers weren't searched for, and may lie lower. Thresholds of attachment aren't checked against measurements."], "members": [{"member": "e⁻ + TiCpMe → TiCp⁻ + CH3 (X = Cp)", "note": "The methods disagree on the spin of TiCp⁻: the quintet is lower in PBE0-D3(BJ) and r²SCAN-D4, by up to 0.15 eV. The relaxed TiCp⁻ is taken as the triplet in every method. In r²SCAN-D4, TiCp⁻ slid away from the electronic state that it started in.", "ωB97M-V": 2.51, "PBE0-D3(BJ)": 2.57, "r²SCAN-D4": 2.42, "B2GP-PLYP-D3(BJ)": 2.51, "CCSD(T)": 2.46}, {"member": "e⁻ + TiMe2 → TiMe⁻ + CH3 (X = Me)", "ωB97M-V": 1.97, "PBE0-D3(BJ)": 2.01, "r²SCAN-D4": 2.0, "B2GP-PLYP-D3(BJ)": 1.96, "CCSD(T)": 1.91}, {"member": "e⁻ + TiMeF → TiF⁻ + CH3 (X = F)", "ωB97M-V": 1.79, "PBE0-D3(BJ)": 1.86, "r²SCAN-D4": 1.88, "B2GP-PLYP-D3(BJ)": 1.8, "CCSD(T)": 1.76}, {"member": "e⁻ + TiMeCl → TiCl⁻ + CH3 (X = Cl)", "ωB97M-V": 1.59, "PBE0-D3(BJ)": 1.67, "r²SCAN-D4": 1.68, "B2GP-PLYP-D3(BJ)": 1.57, "CCSD(T)": 1.55}], "agreement": {"margin": 0.05, "all methods": {"on_each_member's_sign": {"agree": 4, "disagree": 0}, "on_each_pair's_order": {"agree": 6, "disagree": 0}}, "PBE0-D3(BJ) against ωB97M-V": {"on_each_member's_sign": {"agree": 4, "disagree": 0}, "on_each_pair's_order": {"agree": 6, "disagree": 0}, "mean_difference": 0.0625, "mean_absolute_difference_as_percent_of_the_mean_size": 3.2, "mean_absolute_difference_in_changes_between_members_as_percent_of_their_mean_size": 4.4}, "r²SCAN-D4 against ωB97M-V": {"on_each_member's_sign": {"agree": 4, "disagree": 0}, "on_each_pair's_order": {"agree": 6, "disagree": 0}, "mean_difference": 0.03, "mean_absolute_difference_as_percent_of_the_mean_size": 3.8, "mean_absolute_difference_in_changes_between_members_as_percent_of_their_mean_size": 20.4}, "B2GP-PLYP-D3(BJ) against ωB97M-V": {"on_each_member's_sign": {"agree": 4, "disagree": 0}, "on_each_pair's_order": {"agree": 6, "disagree": 0}, "mean_difference": -0.005, "mean_absolute_difference_as_percent_of_the_mean_size": 0.5, "mean_absolute_difference_in_changes_between_members_as_percent_of_their_mean_size": 3.4}, "CCSD(T) against ωB97M-V": {"on_each_member's_sign": {"agree": 4, "disagree": 0}, "on_each_pair's_order": {"agree": 6, "disagree": 0}, "mean_difference": -0.045, "mean_absolute_difference_as_percent_of_the_mean_size": 2.3, "mean_absolute_difference_in_changes_between_members_as_percent_of_their_mean_size": 3.4}}}]}